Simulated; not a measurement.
{"formula": "C14H18ClNO3", "space_group": "P-1", "property": "band gap", "method": {"name": "HSE06, without phonons or spin–orbit coupling, but for the values that name the coupling", "program": "dft", "known_error": ""}, "notes": ["Coordinates of k are in the reciprocal axes of the conventional cell."], "values": {"band_gap_eV": 3.53, "gap_type": "indirect", "valence_top_at": "zone-boundary point k = (0.5, 0, 0.5)", "conduction_bottom_at": "zone-boundary point k = (0, 0.5, 0)", "least_direct_gap_eV": 3.57, "least_direct_gap_at": "zone-boundary point k = (0.5, 0.5, 0)", "band_gap_with_spin_orbit_eV": 3.53}, "structure": {"cell": {"a": 6.687, "b": 9.869, "c": 11.063, "alpha": 86.61, "beta": 78.77, "gamma": 73.64}, "sites": [["C", "2i", 0.0109, 0.3218, 0.0458], ["C", "2i", 0.0426, 0.3683, 0.1542], ["C", "2i", 0.0678, 0.1291, 0.5555], ["C", "2i", 0.0697, 0.2768, 0.5764], ["C", "2i", 0.1152, 0.1845, 0.0067], ["C", "2i", 0.1807, 0.2793, 0.2251], ["C", "2i", 0.2495, 0.0941, 0.0757], ["C", "2i", 0.2818, 0.3127, 0.5352], ["C", "2i", 0.2843, 0.1408, 0.1837], ["C", "2i", 0.3713, 0.2656, 0.4008], ["C", "2i", 0.4298, 0.2399, 0.6212], ["C", "2i", 0.4251, 0.6935, 0.6517], ["C", "2i", 0.4564, 0.7403, 0.1938], ["C", "2i", 0.4747, 0.628, 0.1032], ["H", "2i", 0.0417, 0.5252, 0.8137], ["H", "2i", 0.077, 0.8911, 0.3928], ["H", "2i", 0.0932, 0.608, 1.0088], ["H", "2i", 0.0716, 0.1173, 0.4573], ["H", "2i", 0.1449, 0.4365, 0.344], ["H", "2i", 0.2094, 0.0518, 0.5768], ["H", "2i", 0.2495, 0.4271, 0.543], ["H", "2i", 0.2932, 0.7851, 0.2394], ["H", "2i", 0.3269, -0.013, 0.0445], ["H", "2i", 0.3, 0.7428, 0.5996], ["H", "2i", 0.3898, 0.0679, 0.236], ["H", "2i", 0.3597, 0.4217, 0.9361], ["H", "2i", 0.3676, 0.7284, 0.7473], ["H", "2i", 0.4034, 0.1509, 0.399], ["H", "2i", 0.395, 0.6766, 0.0278], ["H", "2i", 0.4009, 0.5473, 0.1466], ["H", "2i", 0.4533, 0.579, 0.6501], ["H", "2i", 0.5215, 0.8249, 0.151], ["O", "2i", 0.089, 0.6338, 0.3773], ["O", "2i", 0.4197, 0.3245, 0.7129], ["O", "2i", 0.4613, 0.8815, 0.39], ["N", "2i", 0.2, 0.3298, 0.3342], ["Cl", "2i", 0.0813, 0.1247, 0.8688]], "relaxed_in": "r²SCAN+rVV10", "starting_structure": "a measured one from the Crystallography Open Database"}, "ground_state": {"method": "r²SCAN+rVV10", "program": "dft", "energy_above_hull_meV_per_atom": 195, "band_gap_eV": 2.61, "magnetic_order": "none"}, "notes_on_the_results": {"notes": ["Spin–orbit coupling doesn't change the gap in r²SCAN on this structure, and so is taken not to change HSE06's.", "The remaining notes are on the crystal's structure and ground state.", "Its volume ends 9% smaller than in the measured structure from which it began. The calculation leaves out thermal and zero-point expansion."]}, "run_times": {"this_property": ["HSE06 single point with band energies (74 atoms, 16 k-points, bands at 4 k-points): 57 s on 32 vCPUs (Intel Xeon).", "r²SCAN single point, 2 runs (74 atoms): 26 s (16 k-points) and 33 s (72 k-points) on 16 vCPUs (Intel Xeon).", "r²SCAN single point with band energies, 2 runs (74 atoms, 16 k-points): 48 s (bands at 96 k-points) and 77 s (bands at 60 k-points) on 16 vCPUs (Intel Xeon).", "r²SCAN+SOC single point with band energies (74 atoms, 16 k-points, with a search for the band edges over many further k-points): 34 s on 16 vCPUs (Intel Xeon).", "Together these used 89 vCPU-minutes.", "Of these, the runs added for a study of the band edges with spin–orbit coupling (methods run: r²SCAN, r²SCAN+SOC) used 58 vCPU-minutes.", "A calculation may also rest on runs that weren't added for it."]}}